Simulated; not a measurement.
{"formula": "Sr2BiTaO6", "space_group": "C2/m", "property": "lattice thermal conductivity", "of": {"temperature_K": 300}, "method": {"name": "harmonic phonons by finite displacements in r²SCAN", "program": "Our DFT code for the forces and phonopy 4.13 for the interpolation, with our own scripts for the force constants and sums", "known_error": "In our tests of r²SCAN, 11 of 136 crystals with a measured structure had an imaginary mode, and in 7 crystals whose lowest mode was at 20i to 73i cm⁻¹, VASP's lay within 9 cm⁻¹ of it."}, "notes": ["Wavevectors q are in the reciprocal axes of the conventional cell.", "The vibrations are calculated without spin–orbit coupling, which can shift them with such heavy atoms.", "The remaining notes are on the crystal's structure and ground state.", "With spin–orbit coupling a gap in r²SCAN is usually too narrow, so it needn't be nearer the real one than the gap without."], "caution": "Some of these results are doubtful; see the notes after them.", "structure": {"cell": {"a": 10.141, "b": 5.917, "c": 5.974, "beta": 124.45}, "sites": [["Sr", "4i", 0.2465, 0, 0.7284], ["Bi", "2a", 0, 0, 0], ["Ta", "2d", 0, 0.5, 0.5], ["O", "4i", 0.2747, 0, 0.1713], ["O", "8j", 0.0597, 0.2647, 0.3338]], "relaxed_in": "r²SCAN", "starting_structure": "a calculated one, made by putting other elements into a structure from the Materials Project or the Crystallography Open Database and relaxing it with the learned potential PET-OMat"}, "values": {"conductivity_W_per_m_K": null}, "ground_state": {"method": "r²SCAN", "program": "our DFT code", "energy_above_hull_meV_per_atom": 46, "magnetic_order": "none"}, "notes_on_the_results": {"notes": ["No conductivity was calculated, since the Boltzmann equation needs every phonon to be real.", "There are imaginary modes at 4 of the 6 wavevectors that were calculated. The lowest calculated mode is 82i cm⁻¹ at the zone-boundary point q = (1, 0, 0). It has 50% of its kinetic energy on Sr and 50% on O, and moves the atoms mostly along b. O moves furthest. So the crystal would distort at 0 K, unless zero-point motion prevents it. Heat can make such a structure stable, which harmonic phonons can't show.", "The remaining notes are on the crystal's structure and ground state.", "Without spin–orbit coupling, a wide gap in r²SCAN of an oxide of Bi is typically within about 10% of the measured edge of absorption."]}, "run_times": {"this_property": ["Our DFT code, r²SCAN single point, 23 runs (10 atoms, 128 k-points): 11 to 20 s each on 4 vCPUs (AMD EPYC), summing to 6.8 min.", "Our DFT code, r²SCAN single point, 62 runs (20 atoms, 64 k-points): 9 to 17 s each on 16 vCPUs (AMD EPYC), summing to 13 min.", "Our DFT code, r²SCAN DFPT permittivity and Born charges with their ground state (10 atoms, 5×5×5 k-mesh, further k-points of its own for the field's response): 23 s on 16 vCPUs (AMD EPYC).", "phonopy, phonon spectrum and thermal properties from given force constants (10 atoms): 3 s on 4 vCPUs (Intel Xeon).", "phonopy, phonon density of states from given force constants (10 atoms): 2 s on 4 vCPUs (Intel Xeon).", "Together these used 4.0 vCPU-hours."]}}